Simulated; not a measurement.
{"material": "amorphous SiO₂/largely crystalline HfO₂ with an oxide layer of 75% Mo and 25% Gd", "family": "dipole layers between amorphous silica and largely crystalline hafnia", "design": {"dopant": "Mo", "codopant": "Gd", "share": 25}, "added_cations_1e14_per_cm2": {"Gd": 1.81, "Mo": 5.44}, "method": "Learned potentials made this structure. NEP89 quenched the two films, and PET-MAD relaxed them, and then, with every mass set to 25 u, melted the middle of the stack at 5000 K, held it at 3200 K for 4.5 ps, cooled it to 1400 K in 9 ps and then to 100 K, and relaxed it. r²SCAN in VASP at 420 eV (PAW, Γ point, dipole correction) then relaxed it for up to 12 steps, towards 0.12 eV/Å. Atoms tagged 0 stayed where the potentials put them, and those tagged 2 moved as one body. A threshold shift is the vacuum step of a blank, which is the same stack with a layer of HfO₂, less this stack's. The learned potential is poor for open 4f shells, so it melted Y in place of Gd, and only the DFT relaxation tells the two apart. There Gd is trivalent, with its 4f electrons held in the core, so their levels are left out of the gap. Our DFT code has no PAW file of Eu, Gd or Yb with 4f in the core, so VASP calculated these cells. The undoped ones are our DFT code's.", "check_against_measurements": "This method missed its check: for six elements, differences between mean shifts were 0.32 V off, where 0.25 was allowed and predicting no change gives 0.44. That supports a large change's direction, and not its size. The other quantities are unchecked. Measured with Gd alone, in other stacks: about −0.35 V from a cap of unknown dose, though +0.11 V without the gate's silicon overlayer (Caraveo-Frescas et al., Applied Physics Letters, 2012). No measured shift was compared for Mo.", "limits": "There is no silicon channel, gate metal or fixed charge, and the layer was put at the interface by hand. The potentials have no explicit long-range electrostatics. PET-MAD's energies favour large dipoles more than r²SCAN's do, so it probably exaggerates differences between layers. The slab's free faces can set its gap. The melt's height is fixed by an assumed volume for each oxide, which the added thickness mostly repeats.", "note": "This is one small glass. Its step scatters from glass to glass by 0.6 to 1.2 V, depending on the layer, so only the mean of many is a prediction. A state's shares are of its weight inside VASP's PAW spheres, and another division would give other shares.", "zero_of_the_shifts": "The blank only adds HfO₂ to HfO₂, which should shift nothing, yet its vacuum step lies 0.26 ± 0.05 V from that of the stack with no layer, for an unknown cause. So the zero of these shifts is unsure by about that much, and those from the blank were mostly more negative than the measured ones.", "threshold_shift_of_all_cells_V": {"mean": -0.372, "standard_error": 0.076, "cells": 127, "mean_from_the_stack_with_no_layer": -0.111}, "r2SCAN": {"vacuum_step_hafnia_less_silica_eV": -0.522, "slab_gap_eV": 2.968, "highest_filled_state_shares": {"O": 0.95, "Si": 0.0, "Hf": 0.05, "Mo": 0.0, "Gd": 0.0}, "lowest_empty_state_shares": {"O": 0.22, "Si": 0.0, "Hf": 0.02, "Mo": 0.75, "Gd": 0.0}, "threshold_shift_V": -1.022, "largest_force_left_eV_per_angstrom": 0.293, "dopants": {"Gd": {"effective_coordination_number": 5.2, "oxygen_bond_angstrom": 2.269, "share_of_its_oxygens_on_Si": 0.4, "share_of_its_oxygens_on_Hf": 0.0}, "Mo": {"effective_coordination_number": 3.96, "oxygen_bond_angstrom": 1.787, "share_of_its_oxygens_on_Si": 0.12, "share_of_its_oxygens_on_Hf": 0.42}}, "Si_O_Si_bridges": 43, "oxygens_on_one_Si": 9, "O_O_bonds": 0}, "structure_from_the_learned_potentials": {"cell_angstrom": [10.5, 10.5, 31.0], "elements": "O Si Si Si O O O Si O O O O O O O Si O O Si Si O O Si O O Si O O Si O Si O Si O Si O O O Si O O O O O Si Si O O O Si O O O O Si O O Si O O O O O Si O Si O Si Si Si O O O O O Hf O Hf O O Hf Hf Hf Hf Hf O O O Hf O O O O Hf O Hf O O O O O O O O O O O O O Hf O Hf Hf O Hf Hf O O O O Hf Hf O O O Hf O O Hf O Hf Hf Hf O O O Hf O O O O Hf O O Mo O O O O O O O O Mo O O O O O O O Mo Mo Mo O Gd Mo O O O Gd O O", "tags": "11101010011010101100010010001110100001111110111101101010100001010011101011112111111121212122222122121222122212212221111121112221112222112212212111111111111111111111111111111", "positions_angstrom": [[10.023, 9.824, 11.694], [6.404, 8.139, 10.483], [0.965, 9.137, 12.044], [6.634, 8.382, 7.742], [0.874, 8.295, 13.417], [3.826, 2.789, 9.057], [5.382, 0.701, 10.404], [9.465, 2.589, 8.51], [0.504, 2.255, 8.046], [8.454, 6.768, 13.064], [1.243, 8.216, 10.678], [0.215, 10.23, 8.003], [4.923, 7.404, 10.434], [9.564, 5.928, 6.322], [6.375, 9.091, 11.769], [0.152, 10.073, 6.368], [10.084, 1.673, 12.483], [5.789, 3.087, 10.881], [8.408, 1.641, 6.073], [4.251, 2.934, 7.517], [5.741, 6.997, 7.744], [6.593, 10.223, 17.316], [5.97, 5.375, 7.665], [7.142, 5.053, 6.601], [8.016, 4.654, 11.275], [5.689, 0.572, 6.335], [8.088, 7.968, 7.199], [10.138, 7.206, 8.633], [0.162, 2.131, 11.06], [8.953, 0.871, 17.996], [6.498, 4.518, 10.724], [8.391, 1.663, 7.708], [4.592, 2.133, 10.392], [6.766, 9.087, 9.184], [2.854, 0.858, 6.381], [1.548, 0.157, 5.708], [4.211, 0.313, 5.665], [1.129, 1.066, 10.239], [0.449, 6.98, 9.977], [6.345, 10.373, 19.829], [3.212, 5.259, 11.436], [7.629, 7.089, 10.551], [1.07, 3.528, 11.182], [4.683, 4.481, 7.218], [9.08, 0.322, 12.656], [4.426, 6.444, 11.687], [5.684, 5.447, 11.78], [9.39, 2.4, 10.098], [3.076, 2.492, 6.456], [0.327, 3.156, 17.984], [1.503, 5.746, 9.566], [6.43, 4.784, 9.1], [10.081, 6.223, 11.1], [9.149, 4.119, 8.113], [8.511, 6.19, 11.613], [2.651, 0.53, 7.991], [3.931, 7.27, 12.916], [9.586, 7.378, 7.099], [9.504, 0.503, 5.674], [8.792, 3.213, 5.674], [6.974, 1.133, 5.484], [3.4, 1.987, 11.511], [6.045, 9.573, 6.829], [3.354, 0.887, 12.726], [5.433, 1.809, 7.372], [8.686, 4.574, 6.619], [7.605, 0.792, 12.06], [6.115, 0.179, 11.801], [1.894, 4.788, 10.758], [1.196, 0.878, 8.625], [1.798, 3.949, 14.969], [10.424, 8.464, 6.202], [8.682, 10.244, 20.544], [5.525, 5.312, 18.643], [1.312, 10.456, 21.373], [8.58, 6.744, 19.813], [10.153, 1.26, 23.701], [3.154, 4.066, 21.354], [4.901, 10.347, 21.848], [5.02, 5.117, 21.344], [1.657, 1.376, 19.79], [10.142, 3.965, 21.295], [10.201, 9.241, 21.427], [6.552, 9.003, 21.413], [6.653, 5.039, 25.089], [1.49, 2.609, 21.626], [4.905, 8.991, 25.454], [0.864, 10.117, 18.836], [4.905, 7.623, 23.983], [1.006, 4.618, 17.691], [3.149, 3.789, 23.503], [6.653, 6.507, 23.695], [10.157, 3.788, 23.506], [10.153, 5.038, 25.092], [3.151, 1.26, 23.698], [4.945, 1.245, 20.403], [4.9, 3.742, 25.454], [1.406, 8.988, 25.455], [6.655, 7.515, 20.036], [10.152, 6.508, 23.699], [4.871, 7.851, 21.812], [1.405, 3.741, 25.466], [1.402, 0.93, 25.516], [8.403, 0.934, 25.515], [3.329, 0.202, 19.834], [8.4, 6.186, 25.513], [6.66, 3.786, 23.506], [4.904, 0.932, 25.508], [4.861, 2.598, 21.922], [4.904, 2.373, 23.982], [6.661, 9.036, 23.5], [4.784, 3.633, 18.167], [1.402, 7.622, 23.98], [1.402, 6.184, 25.513], [8.404, 7.625, 23.981], [1.43, 6.595, 20.174], [10.295, 8.895, 16.41], [5.069, 7.811, 17.845], [8.441, 2.76, 21.86], [1.436, 7.894, 21.87], [10.153, 10.285, 25.086], [3.115, 9.29, 21.395], [3.118, 7.935, 19.929], [2.462, 9.384, 16.474], [3.155, 6.508, 23.699], [6.656, 10.288, 25.085], [10.155, 9.037, 23.499], [8.48, 8.579, 18.373], [6.682, 3.841, 21.371], [1.418, 5.142, 21.684], [1.402, 2.375, 23.99], [8.405, 2.377, 23.988], [3.152, 10.284, 25.085], [8.408, 3.742, 25.464], [6.15, 2.769, 19.676], [8.095, 5.188, 21.046], [3.152, 5.037, 25.09], [6.657, 1.259, 23.695], [8.411, 7.981, 21.862], [4.905, 6.185, 25.516], [8.407, 8.991, 25.456], [4.764, 6.655, 19.876], [3.152, 9.036, 23.498], [6.526, 3.483, 17.0], [1.138, 8.926, 17.51], [4.351, 1.933, 16.682], [1.428, 2.011, 17.801], [2.765, 6.599, 15.636], [3.456, 4.258, 16.76], [8.244, 5.746, 17.997], [0.123, 6.121, 15.478], [8.921, 10.079, 14.035], [4.912, 0.405, 12.904], [7.986, 10.213, 18.734], [7.305, 7.8, 15.919], [2.341, 10.096, 12.389], [3.449, 2.728, 19.686], [1.388, 7.213, 18.012], [4.891, 9.063, 15.253], [8.052, 5.007, 15.28], [2.859, 1.495, 14.148], [8.035, 4.399, 16.844], [1.572, 5.37, 16.057], [5.945, 8.679, 16.596], [3.048, 5.376, 19.746], [9.232, 7.995, 14.602], [3.533, 2.841, 15.41], [10.457, 2.852, 19.573], [10.227, 5.45, 19.895], [4.739, 3.466, 14.433], [2.947, 8.402, 14.399], [10.253, 7.904, 19.984], [9.478, 3.248, 17.046]]}, "structure_after_r2SCAN": {"cell_angstrom": [10.5, 10.5, 31.0], "elements": "O Si Si Si O O O Si O O O O O O O Si O O Si Si O O Si O O Si O O Si O Si O Si O Si O O O Si O O O O O Si Si O O O Si O O O O Si O O Si O O O O O Si O Si O Si Si Si O O O O O Hf O Hf O O Hf Hf Hf Hf Hf O O O Hf O O O O Hf O Hf O O O O O O O O O O O O O Hf O Hf Hf O Hf Hf O O O O Hf Hf O O O Hf O O Hf O Hf Hf Hf O O O Hf O O O O Hf O O Mo O O O O O O O O Mo O O O O O O O Mo Mo Mo O Gd Mo O O O Gd O O", "tags": "11101010011010101100010010001110100001111110111101101010100001010011101011112111111121212122222122121222122212212221111121112221112222112212212111111111111111111111111111111", "positions_angstrom": [[10.072, 9.771, 11.681], [6.417, 8.108, 10.465], [1.027, 9.09, 11.997], [6.634, 8.382, 7.742], [0.965, 8.228, 13.354], [3.826, 2.789, 9.057], [5.406, 0.69, 10.396], [9.465, 2.589, 8.51], [0.504, 2.255, 8.046], [8.505, 6.769, 13.03], [1.298, 8.178, 10.626], [0.215, 10.23, 8.003], [4.95, 7.353, 10.38], [9.564, 5.928, 6.322], [6.352, 9.044, 11.757], [0.152, 10.073, 6.368], [10.1, 1.625, 12.482], [5.812, 3.077, 10.86], [8.408, 1.641, 6.073], [4.251, 2.934, 7.517], [5.741, 6.997, 7.744], [6.905, 10.083, 17.146], [5.97, 5.375, 7.665], [7.142, 5.053, 6.601], [8.051, 4.646, 11.245], [5.689, 0.572, 6.335], [8.088, 7.968, 7.199], [10.138, 7.206, 8.633], [0.165, 2.107, 11.065], [9.239, 0.776, 17.908], [6.528, 4.505, 10.722], [8.391, 1.663, 7.708], [4.612, 2.122, 10.393], [6.766, 9.087, 9.184], [2.854, 0.858, 6.381], [1.548, 0.157, 5.708], [4.211, 0.313, 5.665], [1.132, 1.052, 10.233], [0.484, 6.947, 9.947], [6.631, 10.24, 19.661], [3.29, 5.18, 11.3], [7.659, 7.08, 10.524], [1.082, 3.5, 11.164], [4.683, 4.481, 7.218], [9.124, 0.253, 12.657], [4.443, 6.392, 11.628], [5.732, 5.444, 11.782], [9.397, 2.384, 10.096], [3.076, 2.492, 6.456], [0.609, 3.021, 17.894], [1.51, 5.697, 9.523], [6.43, 4.784, 9.1], [10.11, 6.21, 11.07], [9.149, 4.119, 8.113], [8.546, 6.182, 11.584], [2.651, 0.53, 7.991], [3.874, 7.22, 12.82], [9.586, 7.378, 7.099], [9.504, 0.503, 5.674], [8.792, 3.213, 5.674], [6.974, 1.133, 5.484], [3.426, 1.974, 11.51], [6.045, 9.573, 6.829], [3.373, 0.852, 12.705], [5.433, 1.809, 7.372], [8.686, 4.574, 6.619], [7.644, 0.707, 12.048], [6.136, 0.138, 11.792], [1.942, 4.716, 10.685], [1.196, 0.878, 8.625], [2.002, 3.904, 14.96], [10.424, 8.464, 6.202], [8.931, 10.054, 20.43], [5.796, 5.207, 18.491], [1.619, 10.322, 21.254], [8.882, 6.632, 19.711], [10.471, 1.146, 23.543], [3.471, 3.941, 21.217], [5.233, 10.214, 21.69], [5.343, 4.98, 21.183], [1.974, 1.271, 19.7], [10.403, 3.857, 21.168], [10.523, 9.107, 21.278], [6.874, 8.885, 21.26], [6.971, 4.925, 24.931], [1.836, 2.468, 21.493], [5.222, 8.877, 25.296], [1.127, 10.013, 18.788], [5.222, 7.509, 23.825], [1.307, 4.486, 17.676], [3.466, 3.675, 23.345], [6.971, 6.393, 23.537], [10.474, 3.674, 23.348], [10.47, 4.924, 24.934], [3.469, 1.146, 23.54], [5.253, 1.121, 20.261], [5.218, 3.628, 25.296], [1.723, 8.874, 25.297], [6.96, 7.401, 19.89], [10.47, 6.394, 23.541], [5.176, 7.733, 21.654], [1.723, 3.627, 25.308], [1.72, 0.816, 25.358], [8.721, 0.82, 25.357], [3.624, 0.099, 19.739], [8.717, 6.072, 25.355], [6.978, 3.672, 23.348], [5.222, 0.818, 25.35], [5.187, 2.467, 21.775], [5.221, 2.259, 23.824], [6.978, 8.922, 23.342], [5.109, 3.513, 18.029], [1.72, 7.508, 23.822], [1.72, 6.07, 25.355], [8.721, 7.511, 23.823], [1.725, 6.443, 20.066], [10.764, 8.862, 16.255], [5.294, 7.723, 17.764], [8.742, 2.633, 21.72], [1.735, 7.768, 21.729], [10.471, 10.171, 24.928], [3.43, 9.168, 21.26], [3.391, 7.833, 19.788], [2.892, 9.279, 16.608], [3.472, 6.394, 23.541], [6.973, 10.174, 24.927], [10.473, 8.923, 23.341], [8.843, 8.453, 18.216], [6.98, 3.711, 21.224], [1.718, 4.986, 21.541], [1.72, 2.261, 23.832], [8.723, 2.263, 23.83], [3.47, 10.17, 24.927], [8.726, 3.628, 25.306], [6.457, 2.637, 19.529], [8.398, 5.047, 20.915], [3.47, 4.923, 24.932], [6.974, 1.145, 23.537], [8.734, 7.822, 21.704], [5.222, 6.071, 25.358], [8.724, 8.877, 25.298], [5.056, 6.548, 19.735], [3.47, 8.922, 23.34], [6.821, 3.363, 16.849], [1.479, 8.797, 17.503], [4.59, 1.845, 16.563], [1.705, 1.871, 17.699], [3.044, 6.54, 15.58], [3.738, 4.178, 16.681], [8.526, 5.591, 17.926], [0.384, 6.069, 15.49], [8.983, 10.013, 14.039], [4.93, 0.365, 12.885], [8.28, 10.072, 18.592], [7.511, 7.585, 15.89], [2.37, 10.083, 12.31], [3.766, 2.618, 19.55], [1.667, 7.021, 17.887], [5.144, 8.885, 15.11], [8.381, 4.921, 15.17], [2.89, 1.401, 14.148], [8.337, 4.282, 16.727], [1.841, 5.334, 16.072], [6.174, 8.548, 16.49], [3.357, 5.283, 19.659], [9.413, 7.905, 14.606], [3.698, 2.759, 15.339], [10.742, 2.731, 19.481], [10.509, 5.352, 19.808], [4.846, 3.324, 14.255], [3.054, 8.399, 14.397], [10.575, 7.788, 19.826], [9.785, 3.137, 16.931]]}, "run_times": ["melt and quench of 2 cells with the learned potential PET-MAD, 64 runs (173 atoms): 2,677 to 6,083 s each on 4 vCPUs (AMD EPYC, Intel Xeon).", "r²SCAN relaxation in VASP, 128 runs (173 atoms): 1,698 to 10,120 s each on 16 vCPUs (AMD EPYC, Intel Xeon).", "HSE06 single point in VASP, 4 runs (173 atoms): 1,449 to 2,208 s each on 16 vCPUs (AMD EPYC, Intel Xeon)."]}